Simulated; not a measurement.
{"material": "amorphous SiO₂/largely crystalline HfO₂ with an oxide layer of 75% V and 25% Ca", "family": "dipole layers between amorphous silica and largely crystalline hafnia", "design": {"dopant": "Ca", "codopant": "V", "share": 75}, "added_cations_1e14_per_cm2": {"Ca": 1.81, "V": 5.44}, "method": "Learned potentials made this structure. NEP89 quenched the two films, and PET-MAD relaxed them, and then, with every mass set to 25 u, melted the middle of the stack at 5000 K, held it at 3200 K for 4.5 ps, cooled it to 1400 K in 9 ps and then to 100 K, and relaxed it. r²SCAN at 500 eV (PAW, Γ point, dipole correction) then relaxed it for up to 12 steps, towards 0.12 eV/Å. Atoms tagged 0 stayed where the potentials put them, and those tagged 2 moved as one body. The undoped stacks' and crystalline oxides' values were calculated beforehand in the DFT code, with the same PAW files. A threshold shift is the vacuum step of a blank, which is the same stack with a layer of HfO₂, less this stack's.", "check_against_measurements": "This method missed its check: for six elements, differences between mean shifts were 0.32 V off, where 0.25 was allowed and predicting no change gives 0.44. That supports a large change's direction, and not its size. The other quantities are unchecked. No measured shift was compared for Ca. No measured shift was compared for V.", "limits": "There is no silicon channel, gate metal or fixed charge, and the layer was put at the interface by hand. The potentials have no explicit long-range electrostatics. PET-MAD's energies favour large dipoles more than r²SCAN's do, so it probably exaggerates differences between layers. The slab's free faces can set its gap. The melt's height is fixed by an assumed volume for each oxide, which the added thickness mostly repeats.", "note": "This is one small glass. Its step scatters from glass to glass by 0.6 to 1.2 V, depending on the layer, so only the mean of many is a prediction. A state's shares are as the DFT code divides it among the atoms, and another division would give other shares.", "zero_of_the_shifts": "The blank only adds HfO₂ to HfO₂, which should shift nothing, yet its vacuum step lies 0.26 ± 0.05 V from that of the stack with no layer, for an unknown cause. So the zero of these shifts is unsure by about that much, and those from the blank were mostly more negative than the measured ones.", "threshold_shift_of_all_cells_V": {"mean": -0.392, "standard_error": 0.072, "cells": 125, "mean_from_the_stack_with_no_layer": -0.116}, "r2SCAN": {"vacuum_step_hafnia_less_silica_eV": -1.483, "slab_gap_eV": 2.138, "highest_filled_state_shares": {"Si": 0.0, "O": 0.95, "Hf": 0.04, "V": 0.01, "Ca": 0.0}, "lowest_empty_state_shares": {"Si": 0.0, "O": 0.25, "Hf": 0.03, "V": 0.72, "Ca": 0.0}, "threshold_shift_V": -0.492, "largest_force_left_eV_per_angstrom": 0.738, "dopants": {"Ca": {"effective_coordination_number": 6.18, "oxygen_bond_angstrom": 2.347, "share_of_its_oxygens_on_Si": 0.23, "share_of_its_oxygens_on_Hf": 0.77}, "V": {"effective_coordination_number": 4.14, "oxygen_bond_angstrom": 1.747, "share_of_its_oxygens_on_Si": 0.08, "share_of_its_oxygens_on_Hf": 0.8}}, "Si_O_Si_bridges": 45, "oxygens_on_one_Si": 6, "O_O_bonds": 0}, "structure_from_the_learned_potentials": {"cell_angstrom": [10.5, 10.5, 30.0], "elements": "Si Si O O O Si O Si Si O O Si O O Si O O O O O O Si O O Si Si Si Si O O O Si O O O O Si O Si O O O O O Si O O O Si O O Si O Si O O Si O O O Si O Si O O O O O Si O Si O O O O Hf O Hf O Hf O O Hf O Hf Hf O O Hf O O O Hf O Hf O Hf O O O Hf O Hf O Hf Hf O Hf O O O O O O O O O O O O Hf O O O O Hf Hf O O Hf O O O Hf Hf Hf O Hf O O Hf O O O O O V Ca V O O O O V Ca V O O O V O O O V O O O O O", "tags": "0110110001000111101101101011110110011101111111001001001110100000110001002121111122221222211212122111112211122121112121212212121212222122211122111111111111111111111111111", "positions_angstrom": [[5.265, 9.789, 6.42], [7.551, 5.768, 9.454], [1.446, 5.811, 13.713], [4.364, 3.748, 6.824], [8.608, 5.232, 10.563], [1.284, 4.463, 12.834], [2.082, 4.79, 7.475], [4.171, 7.804, 8.433], [0.012, 1.104, 7.147], [3.431, 9.716, 12.148], [4.382, 6.175, 8.152], [0.307, 8.926, 6.155], [2.952, 1.602, 7.63], [10.169, 0.851, 14.284], [9.587, 8.296, 11.587], [7.899, 3.727, 13.011], [6.26, 6.084, 12.901], [5.263, 8.869, 7.797], [9.461, 2.797, 11.07], [0.466, 7.611, 12.087], [6.665, 4.502, 8.945], [4.03, 8.337, 11.579], [1.795, 2.936, 9.365], [0.81, 10.486, 6.258], [9.015, 0.021, 13.481], [8.231, 9.89, 6.392], [1.701, 7.32, 13.113], [6.704, 7.206, 11.872], [2.791, 3.924, 12.609], [1.715, 1.134, 12.7], [0.596, 0.721, 8.645], [8.094, 2.528, 11.964], [0.529, 3.304, 13.674], [3.448, 6.298, 5.784], [4.139, 8.991, 5.494], [8.236, 7.639, 12.234], [2.965, 0.69, 11.783], [6.935, 2.505, 10.823], [2.056, 1.378, 8.963], [3.089, 7.197, 12.252], [9.665, 9.791, 12.185], [10.119, 7.514, 14.994], [6.626, 6.799, 10.287], [8.037, 1.135, 12.802], [9.897, 4.263, 10.499], [4.152, 1.757, 11.982], [1.498, 8.148, 5.364], [10.365, 4.466, 8.951], [0.975, 1.759, 14.014], [6.758, 9.815, 5.733], [2.825, 8.132, 7.575], [5.955, 3.356, 9.872], [8.307, 6.558, 8.244], [2.994, 7.885, 5.967], [3.945, 8.133, 9.976], [2.676, 0.586, 10.188], [4.252, 3.349, 12.227], [8.932, 0.849, 6.784], [9.418, 8.247, 9.974], [9.318, 9.075, 5.466], [3.603, 5.219, 7.045], [0.397, 2.699, 7.036], [4.455, 2.186, 7.431], [5.073, 0.924, 6.594], [4.853, 4.026, 10.88], [0.575, 4.81, 11.447], [5.297, 2.321, 8.83], [10.45, 8.149, 7.573], [1.056, 3.74, 8.145], [5.59, 8.377, 12.003], [9.045, 8.014, 8.403], [8.076, 9.159, 7.825], [2.076, 5.632, 24.576], [2.265, 8.169, 17.191], [9.072, 5.632, 24.573], [8.99, 8.648, 18.848], [1.952, 7.032, 20.836], [4.111, 5.865, 20.481], [2.06, 3.426, 17.579], [7.216, 0.442, 20.53], [9.065, 2.822, 24.632], [2.07, 0.381, 24.582], [0.323, 1.673, 24.21], [0.326, 0.42, 22.627], [8.379, 4.608, 16.89], [9.078, 9.511, 23.113], [9.076, 0.383, 24.584], [0.322, 3.146, 22.824], [3.824, 6.922, 24.208], [9.082, 9.761, 20.988], [0.948, 6.488, 18.595], [5.573, 8.071, 24.636], [7.356, 5.557, 20.45], [5.569, 0.381, 24.569], [2.128, 8.332, 19.302], [7.331, 0.414, 22.626], [2.074, 4.259, 23.105], [9.002, 6.892, 19.898], [1.782, 1.886, 20.995], [2.193, 4.455, 20.843], [5.478, 2.995, 18.516], [5.421, 9.882, 20.983], [9.069, 4.257, 23.107], [7.31, 5.668, 22.626], [0.317, 5.737, 20.484], [3.809, 0.727, 20.554], [2.015, 1.933, 15.259], [5.566, 4.261, 23.109], [2.076, 2.824, 24.633], [9.1, 4.599, 21.054], [2.074, 8.074, 24.634], [7.193, 3.59, 15.86], [2.114, 9.796, 20.961], [5.671, 1.741, 20.174], [7.328, 8.392, 22.824], [1.126, 1.426, 18.767], [5.569, 5.629, 24.587], [1.117, 10.335, 16.46], [3.812, 0.412, 22.621], [5.266, 7.406, 16.945], [5.574, 9.503, 23.105], [5.566, 2.822, 24.633], [8.564, 7.883, 17.065], [3.825, 8.388, 22.816], [9.395, 2.856, 17.216], [3.818, 1.672, 24.202], [2.571, 1.224, 17.154], [3.821, 3.136, 22.808], [5.603, 4.442, 20.95], [7.323, 6.921, 24.21], [0.326, 8.392, 22.814], [0.328, 5.669, 22.621], [7.316, 3.142, 22.814], [0.321, 0.392, 20.474], [0.326, 6.925, 24.204], [2.075, 9.51, 23.107], [3.828, 5.665, 22.625], [6.662, 4.66, 14.203], [0.346, 9.298, 19.152], [5.861, 6.928, 20.372], [7.319, 1.675, 24.204], [9.079, 8.072, 24.636], [3.454, 10.205, 18.85], [3.545, 2.542, 19.427], [4.387, 2.282, 17.029], [7.283, 4.589, 18.6], [1.839, 2.992, 19.607], [5.316, 8.685, 18.81], [1.234, 5.072, 17.525], [7.889, 6.072, 15.298], [3.708, 7.134, 18.966], [5.047, 3.571, 13.613], [7.274, 9.551, 19.135], [8.614, 7.782, 15.327], [3.431, 3.706, 15.315], [8.766, 1.553, 18.091], [3.567, 10.201, 16.071], [9.168, 0.048, 17.57], [2.631, 5.702, 16.599], [4.381, 6.044, 17.131], [0.465, 4.158, 19.146], [7.066, 1.695, 18.089], [8.3, 9.402, 14.478], [2.205, 9.199, 15.887], [1.954, 8.414, 14.277], [5.073, 5.136, 15.882], [10.428, 5.096, 16.517], [4.583, 4.898, 18.554], [9.036, 1.526, 19.893]]}, "structure_after_r2SCAN": {"cell_angstrom": [10.5, 10.5, 30.0], "elements": "Si Si O O O Si O Si Si O O Si O O Si O O O O O O Si O O Si Si Si Si O O O Si O O O O Si O Si O O O O O Si O O O Si O O Si O Si O O Si O O O Si O Si O O O O O Si O Si O O O O Hf O Hf O Hf O O Hf O Hf Hf O O Hf O O O Hf O Hf O Hf O O O Hf O Hf O Hf Hf O Hf O O O O O O O O O O O O Hf O O O O Hf Hf O O Hf O O O Hf Hf Hf O Hf O O Hf O O O O O V Ca V O O O O V Ca V O O O V O O O V O O O O O", "tags": "0110110001000111101101101011110110011101111111001001001110100000110001002121111122221222211212122111112211122121112121212212121212222122211122111111111111111111111111111", "positions_angstrom": [[5.265, 9.789, 6.42], [7.542, 5.776, 9.437], [1.549, 5.816, 13.642], [4.364, 3.748, 6.824], [8.588, 5.257, 10.565], [1.3, 4.494, 12.734], [2.082, 4.79, 7.475], [4.171, 7.804, 8.433], [0.012, 1.104, 7.147], [3.502, 9.733, 12.137], [4.382, 6.175, 8.152], [0.307, 8.926, 6.155], [2.952, 1.602, 7.63], [10.234, 0.903, 14.249], [9.67, 8.321, 11.556], [7.912, 3.696, 13.089], [6.334, 6.084, 12.78], [5.263, 8.869, 7.797], [9.473, 2.849, 11.077], [0.569, 7.631, 11.998], [6.665, 4.502, 8.945], [4.111, 8.363, 11.562], [1.793, 2.934, 9.367], [0.81, 10.486, 6.258], [9.096, 0.072, 13.428], [8.231, 9.89, 6.392], [1.792, 7.326, 13.028], [6.779, 7.259, 11.814], [2.783, 3.909, 12.501], [1.761, 1.146, 12.657], [0.596, 0.721, 8.645], [8.113, 2.561, 11.969], [0.507, 3.345, 13.538], [3.448, 6.298, 5.784], [4.139, 8.991, 5.494], [8.307, 7.679, 12.21], [3.02, 0.698, 11.756], [6.943, 2.554, 10.841], [2.056, 1.378, 8.963], [3.201, 7.186, 12.212], [9.77, 9.807, 12.169], [10.183, 7.626, 14.623], [6.654, 6.861, 10.238], [8.098, 1.138, 12.733], [9.886, 4.305, 10.485], [4.206, 1.764, 11.953], [1.498, 8.148, 5.364], [10.365, 4.466, 8.951], [1.015, 1.835, 13.931], [6.758, 9.815, 5.733], [2.825, 8.132, 7.575], [5.958, 3.359, 9.86], [8.307, 6.558, 8.244], [2.994, 7.885, 5.967], [3.98, 8.167, 9.968], [2.705, 0.59, 10.174], [4.266, 3.357, 12.172], [8.932, 0.849, 6.784], [9.449, 8.265, 9.958], [9.318, 9.075, 5.466], [3.603, 5.219, 7.045], [0.397, 2.699, 7.036], [4.455, 2.186, 7.431], [5.073, 0.924, 6.594], [4.841, 4.046, 10.828], [0.574, 4.906, 11.384], [5.297, 2.321, 8.83], [10.45, 8.149, 7.573], [1.056, 3.74, 8.145], [5.669, 8.424, 11.991], [9.045, 8.014, 8.403], [8.076, 9.159, 7.825], [2.437, 5.924, 24.242], [3.038, 8.356, 16.871], [9.433, 5.924, 24.238], [9.363, 8.915, 18.57], [2.3, 7.304, 20.53], [4.472, 6.064, 20.173], [2.333, 3.764, 17.352], [7.564, 0.766, 20.157], [9.426, 3.114, 24.298], [2.432, 0.673, 24.248], [0.684, 1.965, 23.876], [0.688, 0.712, 22.292], [8.626, 4.835, 16.649], [9.439, 9.803, 22.778], [9.438, 0.675, 24.25], [0.683, 3.438, 22.49], [4.185, 7.213, 23.874], [9.454, 10.066, 20.648], [1.16, 6.918, 18.293], [5.934, 8.363, 24.301], [7.71, 5.875, 20.174], [5.93, 0.673, 24.234], [2.472, 8.583, 19.0], [7.693, 0.706, 22.292], [2.436, 4.551, 22.77], [9.332, 7.227, 19.714], [2.207, 2.139, 20.605], [2.58, 4.718, 20.468], [5.864, 3.232, 17.856], [5.78, 10.212, 20.646], [9.43, 4.549, 22.772], [7.671, 5.96, 22.292], [0.605, 6.081, 20.182], [4.18, 1.075, 20.203], [2.062, 2.121, 15.136], [5.928, 4.553, 22.774], [2.437, 3.116, 24.299], [9.453, 4.888, 20.748], [2.435, 8.366, 24.3], [6.991, 3.887, 16.062], [2.49, 10.055, 20.621], [6.019, 2.038, 19.713], [7.689, 8.684, 22.489], [1.374, 1.744, 18.41], [5.93, 5.921, 24.252], [1.494, 10.346, 16.32], [4.173, 0.704, 22.287], [5.831, 7.588, 16.788], [5.936, 9.795, 22.771], [5.927, 3.114, 24.299], [8.888, 7.937, 16.872], [4.186, 8.68, 22.481], [9.588, 3.052, 16.662], [4.18, 1.964, 23.868], [2.891, 1.394, 16.894], [4.182, 3.428, 22.473], [5.962, 4.733, 20.655], [7.684, 7.213, 23.876], [0.688, 8.684, 22.479], [0.689, 5.961, 22.287], [7.677, 3.434, 22.479], [0.699, 0.688, 20.134], [0.688, 7.217, 23.87], [2.436, 9.802, 22.772], [4.189, 5.957, 22.29], [6.633, 4.746, 14.151], [0.724, 9.577, 18.838], [6.178, 7.207, 20.08], [7.68, 1.967, 23.87], [9.44, 8.364, 24.302], [3.785, 10.541, 18.492], [3.886, 2.827, 18.978], [4.601, 2.509, 16.562], [7.784, 4.904, 18.396], [2.211, 3.32, 19.223], [5.673, 8.944, 18.596], [1.412, 5.43, 17.28], [8.008, 6.142, 15.095], [4.057, 7.33, 18.688], [5.047, 3.647, 13.546], [7.641, 9.801, 18.839], [8.727, 7.866, 15.14], [3.354, 4.069, 15.114], [9.157, 1.772, 17.72], [3.872, 10.519, 15.57], [9.53, 0.247, 17.236], [2.76, 5.993, 16.391], [4.634, 6.452, 16.882], [0.74, 4.514, 18.861], [7.458, 1.843, 17.753], [8.337, 9.497, 14.427], [2.63, 9.369, 15.589], [2.072, 8.443, 14.157], [5.041, 5.566, 15.478], [10.617, 5.41, 16.253], [5.015, 5.162, 18.107], [9.403, 1.818, 19.526]]}, "run_times": ["melt and quench of 2 cells with the learned potential PET-MAD, 64 runs (169 atoms): 3,159 to 12,857 s each on 4 vCPUs (AMD EPYC, Intel Xeon).", "r²SCAN relaxation, 128 runs (169 atoms): 112 to 1,063 s each on 16 vCPUs (AMD EPYC, Intel Xeon).", "HSE06 single point, 4 runs (169 atoms): 953 to 1,256 s each on 16 vCPUs (AMD EPYC, Intel Xeon)."]}